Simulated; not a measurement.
{"what": "Modifying a surface, as before an etch: added HCl, on hydroxylated α-Al₂O₃(0001), with 15.3 bridging OH per nm²", "coverage": "8 HCl molecules in the cell, which is 5.8 per nm², or 8/7 for each (1×1) cell of the unreconstructed face", "series": "The coverage changes, through 1, 2, 4, 6 and 8 in the cell.", "method": "Plane-wave PAW DFT in our DFT code, with a smooth cutoff centred on 570 eV, a Γ-centred 2×2 mesh, a dipole correction, and Gaussian smearing of 0.02 eV, extrapolated to zero. Slabs and gases were relaxed in r²SCAN+rVV10. RPBE, rev-vdW-DF2 and HSE06 are single points on the r²SCAN+rVV10 structures and lattice, and of those only rev-vdW-DF2 has dispersion. The cell keeps the untreated lattice, so a modified layer can be strained. Energies have no zero-point, thermal or spin–orbit terms, and none is a barrier. Each slab's energy had a search for lower electronic states, spin-polarised ones included (a lighter one in HSE06). Each gas is the lowest of a few shapes, in each functional's own lowest spin, which needn't be the measured ground state.", "starting_surface": "Al₄₉H₂₁O₈₄, over 137.0 Å². The slab was cut from the bulk crystal, with 4 Al–O₃–Al layers, of which the lowest is held. Each outer Al was replaced by three H. Its back is bare and relaxed.", "search": "Basin hopping with short anneals, on the learned potentials PET-MAD-XS and PET-MAD-S (1.6), which have no spin, tried 12,592 structures, with the added atoms on the surface, in its bonds and beneath it. The lowest structures with other added elements were also tried here, first on a learned potential. The surface's own atoms could move, but none was added or lost. A structure didn't count if a molecule had come off (but for a hydride that hydrogen bonds hold), if two like added atoms had bonded, if one lay among the held atoms, or if it stood over 6 Å above the starting top. DFT calculated 16 of them and relaxed 14, with PET-MAD-S choosing the optimiser's steps. The lowest in this cell needn't be the real surface's form, nor one that it can reach.", "known_errors": "This surface's values haven't been checked against measurements. On elemental metals, r²SCAN+rVV10 overbound 14 measured adatoms by a mean 12% of their bonds (0.41 eV), and RPBE erred by 5%. Against nine measured enthalpies of reactions among main-group gases, the bare electronic energies were off by a mean 2% (0.16 eV) in r²SCAN+rVV10, 8% in RPBE, 5% in rev-vdW-DF2 and 2% in HSE06. Against four of tungsten's fluorides, which also lack spin–orbit coupling, r²SCAN+rVV10 overbound by a mean 7% (0.9 eV). Removal energies haven't been checked against measurements, and aren't etch rates. They can jump by several eV between coverages, with how well the hole heals. Of about 1,600 whose remaining atoms another calculation also reached, a fifth were over 10% lower with the rest in its lowest known form. RPBE's removal energies can be far below the others'. In one test each on Si, TiN and HfO₂, relaxing the slabs in RPBE at its own volume raised them by 1, 5 and 19% (up to 0.65 eV), which closed under a fifth of that difference. A second search, twice as hard and from another seed, ended over 0.05 eV a cell above or below the first in 3 of 78 plain overlayers, and in 33 of 76 rebuilt layers. Those 33 differed by a median 3% of the mean reaction energy (0.04 eV), and four by over 10%. On the same structures and one k-point, VASP differed from our DFT code by a mean 0.7% in both 173 reaction energies (0.01 eV) and 100 removal energies (0.03 eV).", "lowest_structure_in_r²SCAN+rVV10": "The added atoms lie on the surface, and break none of its back bonds. Still whole: 4 of the 8 HCl. Formed, and still on the surface: 4 H₂O (4 bonded to an atom of the surface).", "reaction_energies_eV (negative is downhill)": [{"reaction": "HCl(g) → HCl(surface, split or whole)", "mean_from_the_starting_surface": {"r²SCAN+rVV10": -0.69, "RPBE": -0.22, "rev-vdW-DF2": -0.65, "HSE06": -0.44}, "methods_on_its_sign": "they agree", "mean_from_6_to_8_in_the_cell": {"r²SCAN+rVV10": -0.59, "RPBE": -0.11, "rev-vdW-DF2": -0.56, "HSE06": -0.34}}], "taking_off_an_atom": {"about": "The energy to take one atom of the surface into the gas, alone or with ligands from within 5 Å. PET-MAD-S ranked up to 12 unlike atoms that have enough within that reach, mostly with only their own and the nearest others, and DFT relaxed what the easiest of those left behind. That had no further search, so each value is an upper bound on its reaction's energy in this cell. A lone atom was taken from a modified site. Bonds and moves are net changes, since a like atom can drop into the hole. Only these products were tried.", "from_this_surface": [{"leaves_as": "AlCl₃(g)", "its_unpaired_electrons_in_r²SCAN+rVV10": 0, "energy_eV": {"r²SCAN+rVV10": 3.8, "RPBE": 1.82, "rev-vdW-DF2": 3.62, "HSE06": 2.88}, "methods_on_the_sign": "they agree", "bonds_cut": {"Al–O": 6, "Cl–H": 2}, "net_bonds_gained_by_the_rest": {"O–H": 1, "Cl–H": 1}, "its_ligands": "It had none of its 3 ligands, and took 3 from other atoms.", "atoms_tried": 4, "largest_move_of_the_rest_Å": 4.48}, {"leaves_as": "H₂O(g)", "its_unpaired_electrons_in_r²SCAN+rVV10": 0, "energy_eV": {"r²SCAN+rVV10": 1.39, "RPBE": 0.92, "rev-vdW-DF2": 1.35, "HSE06": 1.09}, "methods_on_the_sign": "they agree", "bonds_cut": {"Al–O": 2}, "net_bonds_gained_by_the_rest": {"Al–Cl": 2}, "its_ligands": "It had 2 of its 2 ligands already.", "atoms_tried": 12, "largest_move_of_the_rest_Å": 2.23}]}, "the_modified_layer": {"about": "All in r²SCAN+rVV10, as means over each group. For the surface's own atoms, two numbers are the values before and after the modification. Bonds are judged by distance. A back bond joins two of the starting surface's atoms, other than H and terminal groups, and counts as broken once it's 25% longer or another atom has gone into it. ICOHP (more negative for a stronger covalent bond, and not a bond energy) and the bond order ICOBI come from our DFT code's own, still provisional projection, and compare only between bonds of the same elements. Bader's charges are left out where their basins are in doubt. Löwdin's depend on the projection, and show only trends.", "added_atoms": [{"atoms": "4 Cl, held by hydrogen bonds alone", "Bader_charge_e": -0.66, "Löwdin_charge_e": -0.44}, {"atoms": "4 Cl, bonded to 1 H", "height_over_those_Å": 0.04, "Bader_charge_e": -0.41, "Löwdin_charge_e": -0.2, "Cl–H": {"length_Å": 1.332, "ICOHP_eV": -7.12, "ICOBI": 0.79}}, {"atoms": "4 H, bonded to 1 Cl", "height_over_those_Å": -0.04, "Bader_charge_e": 0.38, "Löwdin_charge_e": 0.24, "H–Cl": {"length_Å": 1.332, "ICOHP_eV": -7.12, "ICOBI": 0.79}}, {"atoms": "4 H, bonded to 1 O", "height_over_those_Å": 0.74, "Bader_charge_e": 0.62, "Löwdin_charge_e": 0.36, "H–O": {"length_Å": 1.05, "range_Å": [0.99, 1.08], "ICOHP_eV": -7.47, "ICOBI": 0.59}}], "lowest_and_highest_added_atom_over_the_starting_top_Å": [-0.85, 2.18], "mean_distance_to_the_nearest_like_added_atom_Å": {"Cl": 3.35, "H": 2.76}, "the_surface's_atoms": [{"atoms": "4 O, bonded to 1 H of the added atoms", "rise_Å": 0.03, "Bader_charge_e": [-1.49, -1.42], "change_of_Löwdin_charge_e": 0.17, "back_bonds_an_atom": {"before": 2.0, "kept": 2.0}, "kept_back_bonds": {"to": "Al", "length_Å": [1.874, 1.994], "ICOHP_eV": [-5.12, -3.82], "ICOBI": [0.425, 0.31]}}], "broken_back_bonds_in_the_cell": 0, "held_by_hydrogen_bonds_alone": {"Cl⁻": 4, "HCl": 4}}, "levels_eV": {"about": "The edges are the highest filled and lowest empty levels on the mesh, from the vacuum over the top face. The whole slab's are often states of its untreated back, so the upper half's take only levels with a third or more of their weight above about the starting slab's middle, and can jump by 1 eV or more as a level crosses that share. They are a thin slab's, which may be surface states, and aren't the bulk's ionisation energy or electron affinity.", "edges": {"r²SCAN+rVV10": {"before": {"whole_slab": [-5.57, -0.57], "upper_half": [-5.71, -0.57]}, "after": {"whole_slab": [-8.52, -3.43], "upper_half": [-8.52, -2.03]}}, "HSE06": {"before": {"whole_slab": [-6.32, -0.63], "upper_half": [-6.5, -0.63]}, "after": {"whole_slab": [-9.13, -3.46], "upper_half": [-9.13, -1.91]}}}, "rise_of_the_vacuum_level_over_the_held_atoms'_potential": {"r²SCAN+rVV10": 3.33, "RPBE": 3.3, "rev-vdW-DF2": 3.19, "HSE06": 3.44}}, "other_structures": {"others_that_r²SCAN+rVV10_relaxed_to_within_0.01_to_0.2_eV_a_cell": 5, "some_with_other_sites_or_bonds (which needn't be the next lowest)": [{"r²SCAN+rVV10_energy_above_this_one_eV_a_cell": 0.12, "added_atoms": "5 Cl bonded to 1 H; 4 H bonded to 1 Cl; 3 Cl held by hydrogen bonds alone; 3 H bonded to 1 O; 1 H bonded to 1 Cl and 1 O. Broken bonds of the surface's own: 0."}, {"r²SCAN+rVV10_energy_above_this_one_eV_a_cell": 0.35, "added_atoms": "4 Cl bonded to 1 H; 4 H bonded to 1 O; 3 Cl held by hydrogen bonds alone; 3 H bonded to 1 Cl; 1 Cl bonded to 2 Al; 1 H bonded to 1 Cl and 1 O. Broken bonds of the surface's own: 2."}]}, "structure": {"about": "Relaxed in r²SCAN+rVV10, in Cartesian Å, and without its 70 deepest atoms.", "cell": [[12.576, 0.0, 0.0], [-6.288, 10.891, 0.0], [0.0, 0.0, 27.0]], "added": ["Cl -1.56 5.88 11.65", "Cl 5.83 9.58 11.65", "H 5.42 10.85 11.59", "H -0.25 5.68 11.58", "Cl 7.54 6.52 11.55", "Cl 0.00 10.10 11.54", "H -1.24 10.60 11.53", "H 7.15 5.25 11.53", "Cl 6.54 3.37 11.18", "Cl 3.16 0.39 11.18", "Cl 11.07 1.85 11.16", "Cl 1.73 5.47 11.16", "H 7.40 3.15 9.65", "H -0.66 1.59 9.65", "H 3.86 0.06 9.64", "H 0.57 7.15 8.62"], "others": ["H 1.62 6.41 9.64", "H 7.10 0.24 9.53", "H 5.29 9.57 9.52", "H -0.16 9.09 9.52", "H 6.58 7.67 9.52", "H 2.64 1.76 9.52", "H -1.90 3.31 9.51", "H -4.56 10.60 9.51", "H 8.76 6.06 9.51", "H -1.49 6.25 9.50", "H 5.29 2.87 9.50", "H 2.91 4.71 9.50", "H 0.79 4.44 9.49", "H 9.81 1.28 9.49", "H 6.11 4.87 9.49", "H 3.04 9.94 8.70", "H -3.82 8.53 8.69", "H 4.39 6.41 8.69", "O 7.79 3.13 8.66", "O -0.27 1.55 8.66", "O 1.48 6.74 8.65", "H 8.53 3.78 8.64", "H 0.50 2.17 8.63", "O 4.22 0.01 8.63", "O -2.91 8.21 8.61", "O 4.23 7.36 8.60", "O 6.94 0.48 8.60", "H 5.02 0.60 8.60", "O 8.72 5.75 8.59", "O 2.29 9.33 8.59", "O 6.82 7.75 8.59", "O 2.46 2.00 8.58", "O 5.16 9.78 8.58", "O -0.23 8.87 8.57", "O 10.54 3.52 8.57", "O -4.68 10.46 8.56", "O -1.27 6.23 8.56", "O 0.62 4.22 8.56", "O 5.14 2.68 8.56", "O 3.16 4.71 8.56", "O 6.04 5.10 8.55", "O 9.65 1.11 8.55", "Al 3.59 3.14 7.75", "Al -0.92 4.67 7.74", "Al 7.19 6.21 7.73", "Al 2.74 7.82 7.72", "Al 6.33 10.82 7.72", "Al -1.77 9.26 7.71", "Al 8.10 1.52 7.71", "Al 5.40 8.27 7.44", "Al -2.69 6.73 7.43", "Al 0.92 9.85 7.42", "Al 10.76 2.08 7.35", "Al 2.69 0.54 7.35", "Al 6.23 3.65 7.35", "Al 1.78 5.14 7.34", "O 6.71 2.05 6.49", "O -0.68 10.30 6.48", "O 11.21 0.48 6.48", "O 1.31 8.25 6.48", "O 2.94 6.34 6.47", "O -3.16 9.83 6.47", "O 1.10 0.96 6.47", "O 7.46 4.76 6.47", "O 3.88 1.67 6.47", "O -0.62 3.21 6.46", "O 9.18 2.52 6.46", "O -2.28 5.14 6.46", "O 8.30 7.17 6.46", "O 6.58 9.44 6.46", "O 5.81 6.70 6.46", "O 0.21 5.62 6.46", "O 8.36 0.12 6.45", "O 3.82 8.74 6.45", "O -1.52 7.89 6.45", "O 2.21 3.57 6.45", "O 4.68 4.07 6.44", "Al -4.48 8.81 5.62", "Al 3.61 10.37 5.62", "Al 5.40 1.04 5.62", "Al 4.48 5.72 5.61", "Al 0.00 7.26 5.61", "Al 8.98 4.16 5.60", "Al 0.89 2.59 5.60"]}, "beyond_DFT": {"method": "The RPA is exact exchange and the random-phase approximation's correlation on PBEsol's orbitals, in our DFT code, as single points without spin on the r²SCAN+rVV10 structures, and rSE adds renormalised single excitations. The slabs have one shifted k-point, or 2×2 where that needed a large correction, and 10 Å or more of vacuum, and the response a cutoff of 200 eV, with our DFT code's own corrections for the mesh and that cutoff. A 2×2 mesh moved three such energies by at most 2%, and six with large corrections by 1 to 22% (about 0.02 eV at most). 400 eV moved three on Si(100) by about 1%. These values haven't been checked against measurements.", "k_mesh": "1×1", "reaction": "HCl(g) → HCl(surface, split or whole)", "mean_from_the_starting_surface_eV": {"RPA": -0.43, "RPA+rSE": -0.54}}, "run_times": ["r²SCAN+rVV10 relaxation of the starting surface in our DFT code, with other functionals' single points (154 atoms): 401 s on 16 vCPUs (AMD EPYC).", "r²SCAN+rVV10 relaxations of a gas in our DFT code, with other functionals' single points, 3 runs (2 to 4 atoms): 64 to 800 s each on 8 vCPUs (AMD EPYC).", "relaxations with the treatment undone, on the learned potential PET-MAD-S (1.6): 39 s on 16 vCPUs (AMD EPYC).", "HSE06 single points in our DFT code, from r²SCAN+rVV10's states (154 atoms): 37 s on one H100.", "basin hopping on the learned potentials PET-MAD-XS and PET-MAD-S (1.6), 2 runs (170 atoms): 9,232 to 10,678 s each on 16 vCPUs (AMD EPYC).", "r²SCAN+rVV10 relaxations of a coverage's candidates in our DFT code, with other functionals' single points (170 atoms): 4,062 s on 16 vCPUs (AMD EPYC).", "relaxations with a learned potential, and not DFT (170 atoms): 3 s on one shared H100.", "r²SCAN+rVV10 relaxations of the surfaces that products leave behind, in our DFT code, with other functionals' single points (167 atoms): 3,137 s on 16 vCPUs (AMD EPYC).", "HSE06 single points in our DFT code, from r²SCAN+rVV10's states (170 atoms): 2,469 s on 32 vCPUs (Intel Xeon).", "the RPA on PBEsol's orbitals, in our DFT code, 2 runs (2 to 170 atoms): 12 to 55 s each on one H100.", "the RPA on PBEsol's orbitals, in our DFT code (154 atoms): 57 s on one H200."]}